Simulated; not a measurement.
{"formula": "Cs2RbInAs2", "space_group": "Ibam", "property": "refractive index and optical absorption", "method": {"name": "r²SCAN+rVV10 by independent particles, moved to HSE06's gap, without excitons, local fields, phonons or spin–orbit coupling", "program": "dft", "known_error": "In our tests on 54 crystals with direct gaps over 1.2 eV, it missed the refractive index measured below the gap by 3% on average, while Abbe numbers were about a quarter too high, and absorption near the edge was often only half the measured."}, "notes": ["The onsets share the error of HSE06's gap. In our tests on 150 semiconductors to which it gave 1 to 4 eV, HSE06 missed the measured gap by 0.3 eV on average, and was up to about 1 eV too narrow in ionic ones."], "caution": "Some of these results are doubtful; see the notes after them.", "structure": {"cell": {"a": 7.954, "b": 15.936, "c": 7.111}, "sites": [["Cs", "8j", 0.235, 0.3235, 0], ["Rb", "4a", 0, 0, 0.25], ["In", "4b", 0.5, 0, 0.25], ["As", "8j", 0.1836, 0.593, 0]], "relaxed_in": "r²SCAN+rVV10", "starting_structure": "a calculated one from the Alexandria database"}, "values": {"refractive_index_at_long_wavelengths": 2.62, "electronic_permittivity": 6.88, "refractive_index_at_589_nm": 3.12, "refractive_index_at_589_nm_by_polarisation": {"along a": 3.09, "along b": 3.02, "along c": 3.25}, "birefringence_at_long_wavelengths": 0.135, "birefringence_at_589_nm": 0.234, "abbe_number": null, "onset_of_direct_absorption_at_1_per_μm_eV": 1.53, "onset_above_band_gap_eV": 0.28, "onset_of_direct_absorption_at_10_per_μm_eV": 2.2, "direct_absorption_at_589_nm_per_μm": 7.8, "efficiency_of_an_ideal_solar_cell_0.5_μm_thick_by_direct_absorption_percent": 24.8}, "ground_state": {"method": "r²SCAN+rVV10", "program": "dft", "energy_above_hull_meV_per_atom": 0, "magnetic_order": "none"}, "notes_on_the_results": {"notes": ["Every transition is moved up by 0.35 eV, which makes the least direct gap 1.27 eV, as in HSE06. The band gap in HSE06 is 1.25 eV, and without phonons nothing is absorbed between the two.", "The transition across r²SCAN+rVV10's least direct gap, at Γ, is forbidden or nearly so: its Kane energy 2|p|²/m is under 0.01 eV. The first transition at that point whose mean Kane energy is 1 eV or more lies 0.18 eV higher.", "Some polarisation reaches 1 per μm at 1.47 eV, and at 1.62 eV all of them do, a spread of 0.16 eV. By axis, it is first reached at 1.47 eV along a, 1.58 eV along b and 1.62 eV along c.", "Up to 8 eV, the mean ε₂, smoothed by 0.1 eV, has peaks of 10 at 3.5 eV and 10 at 4.1 eV.", "Light of 589 nm lies above the direct gap, so the index there is the real part of a complex one, which we haven't tested and which can change fast with the wavelength. The mean index rises by 0.0388 from 656 to 486 nm, for an Abbe number of 54.7, which doesn't count, since the crystal absorbs at or near those wavelengths.", "Sunlight (AM1.5G) offers 37.6 mA/cm² above the band gap of 1.25 eV, of which a film 500 nm thick on a mirror, with no reflection at its front, absorbs 28.5. With only the radiative loss of a perfect absorber with that gap, a film's efficiency would be 24.8%.", "The remaining notes are on the crystal's structure and ground state.", "At its size, the gap in r²SCAN+rVV10 is typically 20 to 40% too narrow, by our tests, and can be under half the real one."]}, "run_times": {"this_property": ["HSE06 single point with band energies (12 atoms, 32 k-points, bands at 5 k-points): 48 s on 16 vCPUs (Intel Xeon).", "r²SCAN+rVV10 single point with independent-particle optics (12 atoms, 75 k-points, 146 bands, k·p interpolation between the k-points): 2.0 min on 4 vCPUs (Intel Xeon).", "r²SCAN+rVV10 single point with independent-particle optics (12 atoms, 75 k-points, 1 k-point for the optics, 21 empty bands): 65 s on 4 vCPUs (Intel Xeon).", "Together these used 25 vCPU-minutes."]}}